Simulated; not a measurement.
{"series": "Loss of NH2 from W(NH2)Z5 as a radical, in the gas", "what_changes": "the ligand Z, which stays", "about": "These values are gathered from the members' own records, and the series may have further members that aren't given here. A pair of members is compared in the methods that have both. The methods disagree on it if two put it in opposite orders, each by more than any stated margin, and it's otherwise too close to tell if one is within that margin. Signs are counted likewise. A percentage is null where the mean size is within the margin. Agreement between methods doesn't show that they're right.", "quantities": [{"quantity": "the reaction's enthalpy at 298 K, in kJ/mol", "methods_and_checks": ["Single points, in Gaussian bases, on PBE0-D3(BJ) structures, with shared vibrational and spin–orbit terms. CCSD(T) is in a triple-zeta basis, with MP2's correction to quadruple zeta. A member may never have been made. The check that follows covers only the members that are marked as within it. On 30 measured transition metals' bond enthalpies (nearly all to F, Cl or methyl, and none of them to Zr or Hf), ωB97M-V is off by a mean of 18 kJ/mol (4.8%), and passes the marks that were set beforehand."], "members": [{"member": "WF5(NH2) (Z = F)", "ωB97M-V": 318.4, "PBE0-D3(BJ)": 326.3, "r²SCAN-D4": 347.3, "ωB97M(2)": 336.6, "CCSD(T)": 333.9}, {"member": "WCl5(NH2) (Z = Cl)", "note": "WCl5 has a degenerate ground state, whose spin–orbit lowering (about 13 kJ/mol to first order) is treated only roughly, and may be missed in part or wholly. Every method shares that error.", "ωB97M-V": 205.3, "PBE0-D3(BJ)": 220.7, "r²SCAN-D4": 233.5, "ωB97M(2)": 231.7, "CCSD(T)": 226.4}, {"member": "W(NH2)6 (Z = NH2, amido)", "ωB97M-V": 205.7, "PBE0-D3(BJ)": 214.0, "r²SCAN-D4": 226.2, "ωB97M(2)": 230.0, "CCSD(T)": 221.8}], "agreement": {"margin": 4.0, "all methods": {"on_each_member's_sign": {"agree": 3, "disagree": 0}, "on_each_pair's_order": {"agree": 2, "disagree": 0, "too_close_to_tell": 1}}, "PBE0-D3(BJ) against ωB97M-V": {"on_each_member's_sign": {"agree": 3, "disagree": 0}, "on_each_pair's_order": {"agree": 2, "disagree": 0, "too_close_to_tell": 1}, "mean_difference": 10.5, "mean_absolute_difference_as_percent_of_the_mean_size": 4.3, "mean_absolute_difference_in_changes_between_members_as_percent_of_their_mean_size": 6.6}, "r²SCAN-D4 against ωB97M-V": {"on_each_member's_sign": {"agree": 3, "disagree": 0}, "on_each_pair's_order": {"agree": 2, "disagree": 0, "too_close_to_tell": 1}, "mean_difference": 25.9, "mean_absolute_difference_as_percent_of_the_mean_size": 10.6, "mean_absolute_difference_in_changes_between_members_as_percent_of_their_mean_size": 7.4}, "ωB97M(2) against ωB97M-V": {"on_each_member's_sign": {"agree": 3, "disagree": 0}, "on_each_pair's_order": {"agree": 2, "disagree": 0, "too_close_to_tell": 1}, "mean_difference": 23.0, "mean_absolute_difference_as_percent_of_the_mean_size": 9.4, "mean_absolute_difference_in_changes_between_members_as_percent_of_their_mean_size": 7.3}, "CCSD(T) against ωB97M-V": {"on_each_member's_sign": {"agree": 3, "disagree": 0}, "on_each_pair's_order": {"agree": 2, "disagree": 0, "too_close_to_tell": 1}, "mean_difference": 17.6, "mean_absolute_difference_as_percent_of_the_mean_size": 7.2, "mean_absolute_difference_in_changes_between_members_as_percent_of_their_mean_size": 5.0}}}, {"quantity": "the length of the bond that breaks, in Å", "methods_and_checks": ["Relaxed in PBE0-D3(BJ), in the DFT code. On 33 measured gas-phase bond lengths, PBE0-D3(BJ) is off by a mean of 0.009 Å (0.5%), and passes the marks that were set beforehand."], "members": [{"member": "WF5(NH2) (Z = F)", "PBE0-D3(BJ)": 1.93}, {"member": "WCl5(NH2) (Z = Cl)", "PBE0-D3(BJ)": 1.937}, {"member": "W(NH2)6 (Z = NH2, amido)", "PBE0-D3(BJ)": 1.988}]}]}